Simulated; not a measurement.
{"formula": "Sc6NiSe2", "space_group": "P-62m", "property": "orbital make-up of the electronic states", "method": {"name": "r²SCAN, with Löwdin's projections of the states", "program": "our DFT code", "known_error": "In our tests on 61 crystals, our DFT code and VASP agreed within 0.05 eV on a centre and 1 point on a share nine times in ten, but another choice of orbitals often changes a share by 10 to 60% of itself, and typically moves a centre by 0.1 eV, or by 0.3 for an early metal's d and 0.7 for a metal's p."}, "notes": ["Our DFT code projects the states on free atoms' orbitals, made orthogonal by Löwdin's method, and our own script averages over energy, so counts and shares are approximate.", "A shell's centre is the mean energy of the middle 80% of its filled states, over all its element's atoms, and its marks are the means around their 10% and 90% points. Its count includes its share of the bonds, so a formally empty shell has one too.", "Energies are from the Fermi level, and states are counted down to −12 eV, or −17 for Sc 3d and Se 4p. A shell may have gaps between its marks, so its centre is a mean and needn't be a level. Weight in a distant band can pull a mark far out, and the centre too.", "Densities of states are of both spins, and are converged to about 5%, except beside narrow peaks and in dips. Those at the Fermi level are averaged over about 0.1 eV, so beside a steep edge they take in its tail.", "The rest of the states lies in shells that aren't named, such as most elements' outer s, or in no orbital, as between the atoms. Most metals' empty p shells aren't projected on, so their neighbours' counts and shares take in part of that weight.", "The d shell of Sc is wide enough to take in part of the neighbours' states, so its weight in the filled states and at the Fermi level can be too high.", "These states are calculated without spin–orbit coupling, which would split Se 4p."], "caution": "The crystal's structure or ground state is in some doubt; see the notes after the results.", "structure": {"cell": {"a": 7.467, "c": 3.651}, "sites": [["Sc", "3f", 0.4005, 0, 0], ["Sc", "3g", 0.7542, 0, 0.5], ["Ni", "1a", 0, 0, 0], ["Se", "2d", "1/3", "2/3", 0.5]], "relaxed_in": "r²SCAN", "starting_structure": "a calculated one from the Alexandria database"}, "values": {"filled_shells": {"Sc 3d": {"electrons_per_atom": 2.0, "centre_eV": -1.5, "lower_mark_eV": -5.0, "upper_mark_eV": -0.2}, "Ni 3d": {"electrons_per_atom": 8.8, "centre_eV": -2.44, "lower_mark_eV": -2.8, "upper_mark_eV": -1.7}, "Se 4p": {"electrons_per_atom": 4.7, "centre_eV": -5.11, "lower_mark_eV": -6.1, "upper_mark_eV": -3.3}}, "states_at_the_fermi_level_per_eV_per_atom": 1.02, "mean_states_per_eV_per_atom_in_ranges_from_the_fermi_level": {"−1.5 to 0 eV": 0.76, "−0.3 to 0 eV": 1.04, "0 to 0.3 eV": 0.98, "0 to 1.5 eV": 0.89}, "shares_at_the_fermi_level_percent": {"Sc 3d": 82, "Ni 3d": 6, "Se 4p": 1, "the rest": 12}, "states_at_the_fermi_level_per_eV_per_atom_of_its_element": {"Sc 3d": 1.25, "Ni 3d": 0.51, "Se 4p": 0.044}}, "ground_state": {"method": "r²SCAN", "program": "our DFT code", "energy_above_hull_meV_per_atom": 75, "magnetic_order": "ferromagnetic", "kind_of_order_is_decided_in_this_method": false}, "notes_on_the_results": {"notes": ["Within 1.5 eV of the Fermi level the density of states, per eV and atom and averaged over about 0.1 eV, is highest (1.18) at the upper end of that range. Within 1.5 eV of the Fermi level it is lowest (0.40) at −1.35 eV.", "The remaining notes are on the crystal's structure and ground state.", "The magnetic order is undecided, since the lowest states are too close to rank with confidence. DFT often gives a metal weak moments that the real one lacks, so this one's may not be real."]}, "run_times": {"this_property": ["Our DFT code, r²SCAN single point with density of states, 2 runs (9 atoms, 1,800-point k-mesh for the density of states, spin-polarised): 57 s (360 k-points) and 98 s (1,215 k-points) on 16 vCPUs (AMD EPYC)."]}}